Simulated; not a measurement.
{"formula": "Y2PdAg", "space_group": "P2_1/m", "property": "relaxed structure and formation energy", "method": {"name": "r²SCAN", "program": "dft", "known_error": "On alloys and other crystals with few anions or none in our tests, it missed measured formation enthalpies by 0.05 eV per atom and volumes by 1.5% on average. Its competing phases and elements may have used any of our builds. Put on one zero, their energies agreed within 0.13 meV per atom in nine of ten, but about one magnetic run in fifty ended in another state."}, "notes": ["A learned potential took the relaxation's first steps, and DFT finished it. No distortion of lower symmetry was looked for, except any that an order of spins or orbitals brings, so the crystal may be unstable against one.", "The hull is built from a list of measured and predicted phases of these elements, in the same method. Most of those were relaxed by a learned potential and then loosely by DFT, which in a few left the potential's cell as it was.", "In our tests the cohesive energies of 22 transition metals missed by 0.4 eV per atom on average, and a compound carries its elements' errors in proportion.", "The states at the Fermi level are averaged over about 0.1 eV.", "A label such as Y1 counts that element's sites, in the structure's order.", "The formation energy is relative to hcp Y (ferromagnetic in r²SCAN, unlike the real metal; the moments lower that metal by about 40 meV per Y atom), fcc Pd (ferromagnetic in r²SCAN, unlike the real metal; the moments lower that metal by about 10 meV per Pd atom) and fcc Ag.", "Our list of phases has no other structure of this formula, so none was compared."], "values": {"formation_energy_eV_per_atom": -0.615, "energy_above_hull_meV_per_atom": 7, "cohesive_energy_eV_per_atom": 4.42, "band_gap_eV": 0.0, "states_at_fermi_level_per_eV_per_atom": 0.54, "unenhanced_sommerfeld_coefficient_mJ_per_K2_per_mol_of_atoms": 1.27, "density_g_per_cm3": 6.94, "volume_Å3_per_atom": 23.47, "magnetic_order": "none", "dimensions_of_bonding": 3, "is_polar": false, "nearest_neighbours_Å": {"Pd–Ag": 2.92, "Y–Pd": 2.96}, "neighbours": {"Y1": "3 Pd (1 at 2.98 and 2 at 3.05 Å), 4 Ag (1 at 3.00, 1 at 3.01 and 2 at 3.08 Å) and 3 Y (2 at 3.69 and 1 at 3.70 Å)", "Y2": "4 Pd (1 at 2.96, 2 at 3.04 and 1 at 3.05 Å) and 3 Ag (1 at 3.03 and 2 at 3.07 Å)", "Pd": "2 Ag at 2.92 Å and 7 Y at 2.96 to 3.05 Å", "Ag": "2 Pd at 2.92 Å and 7 Y at 3.00 to 3.08 Å"}, "lowest_mixture_of_other_formulas": [{"formula": "YAg", "space_group": "Pm-3m", "share_of_atoms": 0.5, "formation_energy_eV_per_atom": -0.323, "structure_is_from": "the Materials Project"}, {"formula": "YPd", "space_group": "Cmcm", "share_of_atoms": 0.5, "formation_energy_eV_per_atom": -0.921, "structure_is_from": "the Materials Project"}], "energy_above_that_mixture_meV_per_atom": 7}, "structure": {"cell": {"a": 5.667, "b": 4.669, "c": 7.543, "beta": 109.84}, "sites": [["Y", "2e", 0.2326, 0.25, 0.4285], ["Y", "2e", 0.2146, 0.25, 0.9331], ["Pd", "2e", 0.66, 0.25, 0.7923], ["Ag", "2e", 0.6701, 0.25, 0.2888]], "relaxed_in": "r²SCAN", "before_relaxation": {"source": "a guess, made by putting other elements into a known structure and scaling its cell", "space_group": "P2_1/m", "cell": {"a": 5.682, "b": 4.62, "c": 7.688, "beta": 109.84}, "sites": [["Y", "2e", 0.2205, 0.25, 0.4296], ["Y", "2e", 0.2212, 0.25, 0.9314], ["Pd", "2e", 0.6559, 0.25, 0.7871], ["Ag", "2e", 0.6558, 0.25, 0.2905]]}}, "notes_on_the_results": {"notes": ["No lower state came from starting with parallel or opposed spins."]}, "run_times": {"relaxation_and_ground_state": ["The learned potential PET-MAD, first guess at the structure, which DFT may not use (8 atoms): 13 s on 4 vCPUs (AMD EPYC).", "r²SCAN single point, 2 runs (8 atoms): 10 s (48 k-points, spin-polarised) and 20 s (200 k-points, light settings) on 4 vCPUs.", "r²SCAN single point, 9 runs: from 10 s (8 atoms, 200 k-points, spin-polarised, light settings) to 24 s (16 atoms, 100 k-points, spin-polarised, light settings) on 16 vCPUs (Intel Xeon), summing to 2.6 min.", "r²SCAN relaxation (8 atoms, 210 k-points, 6 steps): 21 s on 16 vCPUs (Intel Xeon).", "r²SCAN single point with band energies (8 atoms, 240 k-points, bands at 356 k-points): 16 s on 16 vCPUs (Intel Xeon).", "Together these used 54 vCPU-minutes."]}}